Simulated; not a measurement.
{"formula": "BaPt2P3", "space_group": "P2_1/c", "property": "point defect", "of": {"defect": "C on P's site", "site": ["P", "4e", 0.4551, 0.1522, 0.1746]}, "method": {"name": "r²SCAN supercell at one k-point, searched from several starting structures in PBEsol, corrected for its size, and set against HSE06's band edges", "program": "VASP 6.6.1, with our DFT code for the band edges and the permittivity, and pydefect 0.10.1 for the correction", "known_error": "Twenty-four acceptors' levels were 0.26 eV from measured ones on average, and mostly too deep; formation energies were 0.5 eV off for Schottky and Frenkel pairs, nearly all in halides, and a like calculation of neutral oxygen vacancies was 0.8 eV off."}, "notes": ["Only the nearest neighbours are listed, so longer bonds may be left out."], "caution": "Some of these results are doubtful; see the notes after them.", "structure": {"cell": {"a": 8.365, "b": 5.802, "c": 11.7, "beta": 106.78}, "sites": [["Ba", "4e", 0.2403, 0.0861, 0.3521], ["Pt", "2a", 0, 0, 0], ["Pt", "2b", 0.5, 0, 0], ["Pt", "4e", 0.3384, 0.5161, 0.1613], ["P", "4e", 0.0693, 0.1207, 0.5699], ["P", "4e", 0.2757, 0.6158, 0.5829], ["P", "4e", 0.4551, 0.1522, 0.1746]], "relaxed_in": "r²SCAN", "starting_structure": "a calculated one from the Materials Project"}, "values": {"host_band_gap_eV": 0.47, "stable_charges": [1, -1], "further_charges_may_be_stable": true, "transition_levels": [{"charges": "+1/-1", "above_valence_band_eV": 0.34, "below_conduction_band_eV": 0.13}], "formation_energy_with_fermi_level_at_valence_band_top_eV": {"+1": 1.88, "-1": 2.57}, "formation_energy_with_fermi_level_in_mid_gap_eV": 2.12, "growth_for_these_energies": {"favours_the_defect": "most", "chemical_potentials_from_elements_at_0_K_eV": {"C": 0.0, "P": -1.03}, "in_equilibrium_with": ["elemental C", "solid BaPtP from the Materials Project", "solid BaPt₃P₂ from Alexandria"]}}, "ground_state": {"method": "r²SCAN", "program": "our DFT code", "energy_above_hull_meV_per_atom": 0, "magnetic_order": "none"}, "notes_on_the_results": {"notes": ["Charges from +1 to −1 were calculated, in a supercell of 48 atoms whose images lie 10.2 Å apart. There, at one mean-value k-point, away from Γ, VASP relaxed eleven defect structures with PBEsol, and then, with r²SCAN, the best at each charge that the defect held. A relaxation stops, often at its first step in the second functional, once it is predicted to gain under 4 meV more in the first or 8 meV in the second, and that gain is counted. One that runs out of steps may have up to 50 meV left. The size correction (after Kumagai and Oba) uses a static permittivity of 20 to 36 by axis. Of three sites it is on the one that is lowest at a charge of −1, by 0.11 and 0.38 eV in PBEsol. Its other charges were started only there, and on another site its levels may differ.", "Aligned by the mean electrostatic potential, HSE06's valence-band top lies 0.26 eV below r²SCAN's, and its conduction-band bottom 0.04 eV above r²SCAN's, whose gap is 0.17 eV with the supercell's settings. These values leave out spin–orbit coupling, which hardly changes the ground state's gap. Unless it is said below, a deep level stays put while those edges move, so its depth changes by that edge's shift.", "The level (+1/−1) is where those two charges cross, but the charge 0 may be stable between them, since not every starting structure settled in the search for a distortion that traps its electron. The charge of −1 may not be stable at all, since the state at a charge of 0 may lie lower.", "At a charge of −1, it has 1 P at 1.88 Å and 3 Pt at 2.18 Å, where P had 1 P at 2.21 Å and 3 Pt at 2.31 to 2.35 Å. At a charge of +1, it has 1 P at 1.87 Å and 3 Pt at 2.16 to 2.18 Å, where P had 1 P at 2.21 Å and 3 Pt at 2.31 to 2.35 Å.", "Not every starting structure settled in the search for a distortion that traps an electron at a charge of +1, so a lower state at a charge of 0 may have been missed.", "These further numbers aren't settled. A state at a charge of 0 isn't counted, since a carrier might trap itself more deeply. If it is counted, then by r²SCAN's own states, at +1, 0 and −1, the metastable (+1/0) lies 0.12 eV below the conduction-band bottom.", "The remaining notes are on the crystal's structure and ground state.", "In r²SCAN, a gap as narrow as this crystal's is often half the real one, or less."]}, "run_times": {"this_property": ["Our DFT code, r²SCAN single point (24 atoms, 18 k-points): 16 s on 4 vCPUs (AMD EPYC).", "Our DFT code, HSE06 single point with band energies, 3 runs (24 atoms, 36 k-points): from 7.2 min (bands at 6 k-points) to 9.8 min (bands at 14 k-points) on 32 vCPUs (AMD EPYC), summing to 27 min.", "Our DFT code, r²SCAN single point with band energies (24 atoms, 36 k-points, bands at 4 k-points): 9 s on 16 vCPUs (AMD EPYC).", "Our DFT code, r²SCAN DFPT Γ-point phonons, permittivity and Born charges with their ground state (24 atoms, 80 k-points, further k-points of its own for the field's response): 12 min on 16 vCPUs (AMD EPYC).", "pydefect, finite-size charge corrections, 10 runs: 2 to 4 s each on 4 vCPUs, summing to 25 s.", "Its runs, timed or not, include those on the perfect crystal, and any on an element, but not those behind its hull of competing phases."]}}